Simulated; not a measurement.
{"formula": "Ag3BiCd2O6", "space_group": "C2/m", "property": "orbital make-up of the electronic states", "method": {"name": "r²SCAN, with Löwdin's projections of the states", "program": "our DFT code", "known_error": "In our tests on 61 crystals, our DFT code and VASP agreed within 0.05 eV on a centre and 1 point on a share nine times in ten, but another choice of orbitals often changes a share by 10 to 60% of itself, and typically moves a centre by 0.1 eV, or by 0.3 for an early metal's d and 0.7 for a metal's p."}, "notes": ["Our DFT code projects the states on free atoms' orbitals, made orthogonal by Löwdin's method, and our own script averages over energy, so counts and shares are approximate.", "A shell's centre is the mean energy of the middle 80% of its filled states, over all its element's atoms, and its marks are the means around their 10% and 90% points. Its count includes its share of the bonds, so a formally empty shell has one too.", "What a shell has below the lowest energy that is counted, as in the 2s bands of N, O and F, is left out, so its count can be short.", "In our tests against measurement (in arXiv:1505.05245 and arXiv:2007.11150), r²SCAN put the d states of Zn and Cd 1.6 to 3.2 eV too high.", "Energies are from the Fermi level, and states are counted down to −12 eV, or −17 for Bi 6s and Cd 4d. A shell may have gaps between its marks, so its centre is a mean and needn't be a level. Weight in a distant band can pull a mark far out, and the centre too.", "Densities of states are of both spins, and are converged to about 5%, except beside narrow peaks and in dips. Those at the Fermi level are averaged over about 0.1 eV, so beside a steep edge they take in its tail.", "The rest of the states lies in shells that aren't named, such as most elements' outer s, or in no orbital, as between the atoms. Most metals' empty p shells aren't projected on, so their neighbours' counts and shares take in part of that weight.", "These states are calculated without spin–orbit coupling, which would split Bi 6p.", "The remaining notes are on the crystal's structure and ground state.", "r²SCAN puts Cu's and Ag's filled d levels too high, so such a compound's gap is typically 0.8 to 1.5 eV too narrow, and can close."], "structure": {"cell": {"a": 5.835, "b": 10.142, "c": 6.689, "beta": 107.87}, "sites": [["Ag", "2a", 0, 0, 0], ["Ag", "4g", 0, 0.3494, 0], ["Bi", "2d", 0, 0.5, 0.5], ["Cd", "4h", 0, 0.1669, 0.5], ["O", "4i", 0.1289, 0, 0.3253], ["O", "8j", 0.0924, 0.3453, 0.325]], "relaxed_in": "r²SCAN", "starting_structure": "a guess, made by putting other elements into another crystal's structure, and relaxing or resizing it with learned potentials"}, "values": {"filled_shells": {"Ag 4d": {"electrons_per_atom": 9.7, "centre_eV": -2.76, "lower_mark_eV": -4.3, "upper_mark_eV": -1.1}, "Bi 6s": {"electrons_per_atom": 1.0, "centre_eV": -9.64, "lower_mark_eV": -9.8, "upper_mark_eV": -7.0}, "Bi 6p": {"electrons_per_atom": 1.1, "centre_eV": -4.7, "lower_mark_eV": -6.9, "upper_mark_eV": -2.0}, "Cd 4d": {"electrons_per_atom": 9.9, "centre_eV": -6.91, "lower_mark_eV": -7.3, "upper_mark_eV": -5.1}, "O 2p": {"electrons_per_atom": 5.1, "centre_eV": -3.08, "lower_mark_eV": -6.1, "upper_mark_eV": -0.9}}, "states_at_the_fermi_level_per_eV_per_atom": null, "mean_states_per_eV_per_atom_in_ranges_from_the_fermi_level": {"−1.5 to 0 eV": 0.66, "−0.3 to 0 eV": 0.4, "0 to 0.3 eV": 0.011, "0 to 1.5 eV": 0.045}, "shares_at_the_fermi_level_percent": {"Ag 4d": 45, "O 2p": 40, "Cd 4d": 2, "the rest": 14}, "states_at_the_fermi_level_per_eV_per_atom_of_its_element": null}, "ground_state": {"method": "r²SCAN", "program": "our DFT code", "energy_above_hull_meV_per_atom": 0, "magnetic_order": "none"}, "notes_on_the_results": {"notes": ["No value is given for the states at the Fermi level, since the states vary too steeply with energy there for an average to describe them.", "Within 1.5 eV of the Fermi level the density of states, per eV and atom and averaged over about 0.1 eV, is highest (0.89) at the lower end of that range. Within 1.5 eV of the Fermi level it is lowest (0.013) at +0.20 eV."]}, "run_times": {"this_property": ["Our DFT code, r²SCAN single point with density of states (12 atoms, 294 k-points, 2,156-point k-mesh for the density of states): 66 s on 16 vCPUs (Intel Xeon)."]}}